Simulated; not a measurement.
{"material": "amorphous SiO₂/largely crystalline HfO₂ with an oxide layer of 75% Gd and 25% Ba", "family": "dipole layers between amorphous silica and largely crystalline hafnia", "design": {"dopant": "Ba", "codopant": "Gd", "share": 75}, "added_cations_1e14_per_cm2": {"Ba": 1.81, "Gd": 5.44}, "method": "Learned potentials made this structure. NEP89 quenched the two films, and PET-MAD relaxed them, and then, with every mass set to 25 u, melted the middle of the stack at 5000 K, held it at 3200 K for 4.5 ps, cooled it to 1400 K in 9 ps and then to 100 K, and relaxed it. r²SCAN in VASP at 420 eV (PAW, Γ point, dipole correction) then relaxed it for up to 12 steps, towards 0.12 eV/Å. Atoms tagged 0 stayed where the potentials put them, and those tagged 2 moved as one body. A threshold shift is the vacuum step of a blank, which is the same stack with a layer of HfO₂, less this stack's. The learned potential is poor for open 4f shells, so it melted Y in place of Gd, and only the DFT relaxation tells the two apart. There Gd is trivalent, with its 4f electrons held in the core, so their levels are left out of the gap. Our DFT code has no PAW file of Eu, Gd or Yb with 4f in the core, so VASP calculated these cells. The undoped ones are our DFT code's.", "check_against_measurements": "This method missed its check: for six elements, differences between mean shifts were 0.32 V off, where 0.25 was allowed and predicting no change gives 0.44. That supports a large change's direction, and not its size. The other quantities are unchecked. No measured shift was compared for Ba. Measured with Gd alone, in other stacks: about −0.35 V from a cap of unknown dose, though +0.11 V without the gate's silicon overlayer (Caraveo-Frescas et al., Applied Physics Letters, 2012).", "limits": "There is no silicon channel, gate metal or fixed charge, and the layer was put at the interface by hand. The potentials have no explicit long-range electrostatics. PET-MAD's energies favour large dipoles more than r²SCAN's do, so it probably exaggerates differences between layers. The slab's free faces can set its gap. The melt's height is fixed by an assumed volume for each oxide, which the added thickness mostly repeats.", "note": "This is one small glass. Its step scatters from glass to glass by 0.6 to 1.2 V, depending on the layer, so only the mean of many is a prediction. A state's shares are of its weight inside VASP's PAW spheres, and another division would give other shares.", "zero_of_the_shifts": "The blank only adds HfO₂ to HfO₂, which should shift nothing, yet its vacuum step lies 0.26 ± 0.05 V from that of the stack with no layer, for an unknown cause. So the zero of these shifts is unsure by about that much, and those from the blank were mostly more negative than the measured ones.", "threshold_shift_of_all_cells_V": {"mean": -0.857, "standard_error": 0.074, "cells": 128, "mean_from_the_stack_with_no_layer": -0.592}, "r2SCAN": {"vacuum_step_hafnia_less_silica_eV": 0.381, "slab_gap_eV": 2.792, "highest_filled_state_shares": {"Si": 0.0, "O": 0.94, "Hf": 0.06, "Gd": 0.0, "Ba": 0.0}, "lowest_empty_state_shares": {"Si": 0.37, "O": 0.63, "Hf": 0.0, "Gd": 0.01, "Ba": 0.0}, "threshold_shift_V": -1.342, "largest_force_left_eV_per_angstrom": 0.088, "dopants": {"Ba": {"effective_coordination_number": 8.07, "oxygen_bond_angstrom": 2.904, "share_of_its_oxygens_on_Si": 0.22, "share_of_its_oxygens_on_Hf": 0.89}, "Gd": {"effective_coordination_number": 4.61, "oxygen_bond_angstrom": 2.254, "share_of_its_oxygens_on_Si": 0.44, "share_of_its_oxygens_on_Hf": 0.7}}, "Si_O_Si_bridges": 40, "oxygens_on_one_Si": 15, "O_O_bonds": 0}, "structure_from_the_learned_potentials": {"cell_angstrom": [10.5, 10.5, 29.0], "elements": "Si O Si O O Si Si O Si O O O O Si O Si O O O O Si O Si O O Si Si Si O O O O Si O O Si O O O Si O O O Si O Si O O O O O O O Si Si O O O O O O O Si Si Si O Si O O Si O O Hf Hf Hf Hf Hf O O O Hf Hf O Hf Hf O O O O O O Hf O O O O O O Hf Hf O Hf O O O O O O Hf O O O Hf O Hf O Hf Hf O O O O O Hf O Hf O O O O O Hf Hf O Hf Hf O O O O O O O O O O Gd O O Gd O Gd Gd O O Gd O Ba O O Ba Gd O", "tags": "1111001010010000000001011110000101010010101000101011001100011111111100112221222221112211211212121111121211121212221211212212121212211221211121221111111111111111111", "positions_angstrom": [[7.002, 4.769, 8.878], [4.892, 2.626, 11.75], [0.847, 0.066, 11.974], [1.397, 9.86, 13.248], [0.617, 8.298, 5.59], [5.634, 7.336, 8.271], [5.326, 4.04, 11.202], [6.863, 6.361, 8.72], [9.535, 5.887, 17.002], [8.092, 10.269, 7.666], [0.619, 5.64, 5.726], [5.133, 7.929, 9.689], [3.835, 1.949, 5.1], [0.667, 4.243, 6.556], [4.625, 6.351, 7.445], [8.202, 0.136, 6.072], [4.425, 3.103, 7.341], [7.179, 9.641, 5.26], [0.771, 4.534, 8.154], [8.822, 2.155, 8.301], [4.677, 1.736, 8.18], [5.658, 4.14, 9.601], [8.435, 2.931, 6.934], [1.998, 6.004, 10.101], [6.644, 4.589, 11.994], [5.279, 3.45, 15.553], [2.448, 2.009, 10.265], [1.352, 7.004, 6.186], [7.817, 1.752, 5.949], [5.42, 7.312, 5.098], [9.778, 3.491, 6.234], [0.722, 9.742, 10.451], [3.579, 0.453, 5.743], [8.444, 2.709, 12.04], [2.006, 3.444, 6.123], [2.497, 4.974, 11.218], [9.753, 10.49, 5.592], [1.272, 7.04, 7.82], [1.972, 5.087, 12.717], [5.799, 8.831, 5.665], [2.012, 1.177, 11.573], [2.869, 7.014, 5.638], [2.251, 3.55, 10.515], [7.788, 0.97, 8.715], [6.238, 1.427, 8.504], [0.658, 9.84, 6.088], [8.196, 4.332, 9.893], [2.009, 0.063, 5.533], [9.984, 6.473, 9.781], [0.725, 9.852, 7.697], [8.15, 0.62, 10.234], [7.12, 0.451, 12.635], [3.978, 0.544, 7.321], [3.627, 3.347, 5.946], [9.34, 6.823, 11.301], [1.323, 1.509, 9.111], [5.976, 8.555, 7.258], [4.214, 4.76, 5.347], [7.401, 4.099, 7.457], [6.176, 2.056, 15.105], [7.892, 7.502, 11.254], [3.843, 1.658, 9.569], [8.153, 4.214, 11.5], [0.816, 5.992, 8.985], [8.336, 1.065, 11.815], [4.135, 5.17, 11.525], [0.87, 0.006, 9.094], [9.196, 5.289, 12.098], [4.566, 9.791, 5.182], [4.319, 6.324, 5.842], [9.855, 0.612, 12.18], [10.377, 7.539, 12.262], [6.964, 4.486, 22.37], [9.551, 2.732, 23.468], [4.301, 9.735, 23.461], [7.276, 0.978, 16.551], [9.553, 9.732, 23.466], [8.404, 0.986, 23.894], [5.555, 6.233, 21.885], [2.833, 6.234, 22.081], [1.717, 4.486, 22.372], [7.729, 6.28, 19.538], [7.049, 4.411, 20.216], [2.718, 2.734, 19.637], [9.55, 6.231, 23.468], [5.595, 4.488, 23.845], [8.053, 9.589, 16.325], [0.981, 8.398, 15.648], [0.344, 7.987, 23.834], [7.134, 8.021, 20.245], [8.887, 1.861, 15.925], [1.717, 7.986, 22.364], [9.568, 5.501, 19.642], [8.403, 4.486, 23.896], [2.578, 9.881, 17.941], [0.344, 4.481, 23.842], [0.723, 7.933, 18.162], [3.548, 0.622, 15.115], [4.468, 6.239, 19.742], [3.748, 0.87, 17.117], [1.634, 1.06, 20.223], [6.966, 7.98, 22.366], [4.273, 8.14, 19.869], [2.83, 2.737, 22.084], [6.832, 1.047, 20.304], [2.652, 7.432, 13.452], [3.856, 8.388, 15.898], [0.306, 2.728, 21.886], [5.915, 2.72, 19.624], [8.085, 6.231, 22.074], [5.971, 6.252, 18.476], [5.552, 2.743, 21.885], [6.968, 0.985, 22.366], [2.83, 9.736, 22.073], [2.393, 7.538, 16.911], [5.593, 0.987, 23.833], [3.066, 9.248, 14.196], [1.183, 9.731, 19.375], [8.404, 7.978, 23.894], [2.028, 2.451, 17.804], [8.08, 2.737, 22.08], [3.154, 7.989, 23.891], [10.087, 10.214, 18.283], [4.301, 2.737, 23.471], [1.51, 7.976, 20.358], [1.715, 0.985, 22.367], [2.861, 6.261, 18.501], [3.154, 0.984, 23.892], [4.288, 4.055, 19.748], [0.303, 9.736, 21.881], [5.595, 7.986, 23.837], [3.784, 5.816, 13.746], [9.804, 8.792, 16.883], [3.153, 4.488, 23.902], [4.302, 6.236, 23.47], [0.907, 6.207, 19.545], [5.553, 9.731, 21.878], [4.29, 1.427, 19.257], [5.519, 10.487, 17.361], [7.078, 2.282, 18.041], [0.31, 6.23, 21.887], [6.387, 4.604, 15.556], [0.344, 0.98, 23.84], [8.077, 9.732, 22.084], [0.599, 5.553, 17.43], [8.733, 7.146, 17.836], [5.621, 9.726, 19.636], [2.706, 5.933, 15.584], [4.528, 9.633, 12.893], [5.893, 8.113, 11.715], [4.12, 3.815, 14.428], [5.118, 1.189, 13.31], [8.594, 3.744, 15.139], [0.209, 4.322, 14.917], [1.615, 4.396, 20.202], [1.888, 3.99, 16.169], [4.388, 2.922, 16.808], [6.394, 7.307, 16.027], [5.398, 6.867, 13.491], [9.395, 6.682, 15.565], [9.456, 2.799, 19.311], [0.59, 6.531, 13.99], [8.687, 4.551, 17.153]]}, "structure_after_r2SCAN": {"cell_angstrom": [10.5, 10.5, 29.0], "elements": "Si O Si O O Si Si O Si O O O O Si O Si O O O O Si O Si O O Si Si Si O O O O Si O O Si O O O Si O O O Si O Si O O O O O O O Si Si O O O O O O O Si Si Si O Si O O Si O O Hf Hf Hf Hf Hf O O O Hf Hf O Hf Hf O O O O O O Hf O O O O O O Hf Hf O Hf O O O O O O Hf O O O Hf O Hf O Hf Hf O O O O O Hf O Hf O O O O O Hf Hf O Hf Hf O O O O O O O O O O Gd O O Gd O Gd Gd O O Gd O Ba O O Ba Gd O", "tags": "1111001010010000000001011110000101010010101000101011001100011111111100112221222221112211211212121111121211121212221211212212121212211221211121221111111111111111111", "positions_angstrom": [[7.06, 4.78, 8.874], [4.845, 2.616, 11.635], [0.992, 0.004, 11.963], [1.604, 9.782, 13.195], [0.617, 8.298, 5.59], [5.634, 7.336, 8.271], [5.416, 3.992, 11.135], [6.863, 6.361, 8.72], [10.174, 5.919, 16.893], [8.092, 10.269, 7.666], [0.619, 5.64, 5.726], [5.156, 7.971, 9.666], [3.835, 1.949, 5.1], [0.667, 4.243, 6.556], [4.625, 6.351, 7.445], [8.202, 0.136, 6.072], [4.425, 3.103, 7.341], [7.179, 9.641, 5.26], [0.771, 4.534, 8.154], [8.822, 2.155, 8.301], [4.677, 1.736, 8.18], [5.746, 4.076, 9.543], [8.435, 2.931, 6.934], [2.119, 6.018, 10.057], [6.748, 4.415, 11.968], [5.824, 3.522, 15.396], [2.49, 2.04, 10.286], [1.352, 7.004, 6.186], [7.817, 1.752, 5.949], [5.42, 7.312, 5.098], [9.778, 3.491, 6.234], [0.922, 9.708, 10.431], [3.579, 0.453, 5.743], [8.632, 2.635, 11.924], [2.006, 3.444, 6.123], [2.689, 5.014, 11.172], [9.753, 10.49, 5.592], [1.272, 7.04, 7.82], [2.303, 5.119, 12.706], [5.799, 8.831, 5.665], [2.043, 1.226, 11.593], [2.869, 7.014, 5.638], [2.344, 3.593, 10.492], [7.788, 0.97, 8.715], [6.238, 1.427, 8.504], [0.658, 9.84, 6.088], [8.278, 4.36, 9.86], [2.009, 0.063, 5.533], [10.071, 6.407, 9.806], [0.725, 9.852, 7.697], [8.207, 0.571, 10.203], [7.262, 0.365, 12.586], [3.978, 0.544, 7.321], [3.627, 3.347, 5.946], [9.459, 6.779, 11.32], [1.352, 1.526, 9.126], [5.976, 8.555, 7.258], [4.214, 4.76, 5.347], [7.401, 4.099, 7.457], [6.678, 2.141, 14.908], [8.054, 7.519, 11.225], [3.848, 1.628, 9.553], [8.268, 4.148, 11.458], [0.89, 5.977, 8.993], [8.482, 0.989, 11.78], [4.34, 5.223, 11.391], [0.959, 0.005, 9.088], [9.266, 5.238, 12.102], [4.566, 9.791, 5.182], [4.319, 6.324, 5.842], [9.97, 0.478, 12.148], [10.551, 7.479, 12.228], [7.753, 4.478, 22.128], [10.34, 2.725, 23.227], [5.09, 9.727, 23.22], [7.852, 1.001, 16.29], [10.342, 9.725, 23.224], [9.193, 0.978, 23.652], [6.344, 6.226, 21.644], [3.622, 6.227, 21.839], [2.506, 4.478, 22.131], [8.423, 6.253, 19.354], [7.806, 4.357, 19.994], [3.441, 2.744, 19.464], [10.339, 6.224, 23.226], [6.384, 4.481, 23.603], [8.673, 9.62, 16.253], [1.646, 8.51, 15.544], [1.134, 7.98, 23.593], [7.908, 8.025, 20.034], [9.414, 1.848, 15.511], [2.506, 7.978, 22.123], [10.267, 5.478, 19.44], [9.192, 4.478, 23.655], [3.25, 9.823, 17.82], [1.133, 4.473, 23.601], [1.342, 7.933, 18.025], [3.845, 0.698, 15.045], [5.142, 6.232, 19.578], [4.311, 0.895, 17.01], [2.4, 1.037, 20.019], [7.755, 7.973, 22.125], [5.026, 8.132, 19.706], [3.619, 2.73, 21.843], [7.598, 1.072, 20.072], [3.125, 7.504, 13.27], [4.414, 8.444, 15.696], [1.095, 2.72, 21.645], [6.633, 2.725, 19.41], [8.874, 6.224, 21.833], [6.652, 6.247, 18.328], [6.34, 2.736, 21.643], [7.756, 0.978, 22.125], [3.619, 9.728, 21.831], [3.042, 7.606, 16.829], [6.382, 0.979, 23.592], [3.328, 9.306, 14.177], [1.843, 9.718, 19.262], [9.193, 7.971, 23.652], [2.678, 2.433, 17.667], [8.869, 2.73, 21.838], [3.943, 7.982, 23.65], [10.766, 10.241, 18.164], [5.09, 2.729, 23.229], [2.288, 7.952, 20.14], [2.504, 0.978, 22.125], [3.546, 6.288, 18.325], [3.943, 0.976, 23.65], [5.022, 4.057, 19.576], [1.092, 9.729, 21.639], [6.384, 7.978, 23.596], [4.229, 5.896, 13.618], [10.421, 8.825, 16.786], [3.942, 4.481, 23.66], [5.091, 6.228, 23.229], [1.596, 6.196, 19.376], [6.342, 9.724, 21.636], [5.001, 1.451, 19.042], [6.099, 10.526, 17.045], [7.745, 2.262, 17.785], [1.099, 6.223, 21.646], [6.904, 4.703, 15.385], [1.133, 0.973, 23.599], [8.866, 9.725, 21.843], [1.243, 5.554, 17.281], [9.385, 7.184, 17.746], [6.409, 9.698, 19.375], [3.287, 6.011, 15.456], [4.69, 9.779, 12.807], [6.078, 8.334, 11.647], [4.614, 3.872, 14.293], [5.296, 1.31, 13.292], [9.118, 3.825, 14.931], [0.724, 4.432, 14.823], [2.365, 4.412, 19.99], [2.5, 3.991, 15.981], [4.965, 2.973, 16.657], [6.985, 7.358, 15.846], [5.824, 6.936, 13.353], [10.01, 6.825, 15.516], [10.16, 2.751, 19.172], [1.075, 6.65, 13.909], [9.264, 4.616, 16.989]]}, "run_times": ["melt and quench of 2 cells with the learned potential PET-MAD, 64 runs (163 atoms): 2,073 to 5,103 s each on 4 vCPUs (AMD EPYC, Intel Xeon).", "r²SCAN relaxation in VASP, 128 runs (163 atoms): 1,079 to 4,768 s each on 16 vCPUs (AMD EPYC, Intel Xeon).", "HSE06 single point in VASP, 4 runs (163 atoms): 1,829 to 2,457 s each on 16 vCPUs (AMD EPYC, Intel Xeon)."]}